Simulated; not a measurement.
{"formula": "FeCl2", "space_group": "C2/m", "property": "relaxed structure and ground state", "method": {"name": "r²SCAN+U+rVV10 (U = 2.5 eV on Fe)", "program": "dft", "in_general": "The crystal is relaxed with density functional theory in a plane-wave PAW code, using r²SCAN+U+rVV10, with spin. That is r²SCAN, a meta-GGA functional, with the nonlocal rVV10 term for dispersion forces and Dudarev's U of 1.4 eV on Ti, 1 eV on V, 1 eV on Cr, 1.7 eV on Mn, 2.5 eV on Fe, 2.3 eV on Co, 2.4 eV on Ni, 2.7 eV on Mo and 3 eV on W. DFT starts from a learned potential's guess (PET-MAD or PET-OMat) where that lies near the starting structure, and from the starting structure too where the guess goes far. A few collinear magnetic orders are tried wherever a moment survives, and the relaxation keeps the starting symmetry unless such an order, or an order of the orbitals, lowers it. All this is at 0 K, for perfectly ordered crystals, without zero-point energy or spin–orbit coupling. Each U acts on the metal's d orbitals, made orthogonal to its neighbours' orbitals. Shinagawa et al. fitted the values to oxides' enthalpies and cathodes' voltages (2026, arXiv:2611.35542), and we refitted V's and Fe's to measured enthalpies, since theirs act on other orbitals and are too strong on these. With a U the d electrons can settle in several states. So where a magnetic ion's electrons have a choice of orbitals, or a magnet has little or no gap, the DFT code searches for the lowest state within the cell. Where its orbitals have less symmetry than the crystal, the atoms are free to follow. Bonding puts some charge into orbitals that are formally empty, most often under 0.4 of an electron for each orbital and spin, but up to about 0.75 in those that point at the anions around trivalent or tetravalent Mn or Ni. So a d shell's printed occupations add up to more than its ion's count, by about 0.3 for a divalent ion in an oxide, 1 for a trivalent one, 2 for a tetravalent one, and 2 to 4.5 where it is formally empty.", "caveats": ["The reference energies of O₂, F₂, Cl₂ and each metal with a U, and most values of U, were fitted to measured formation enthalpies, which may have included this crystal's.", "Iron's U was chosen here to suit measured enthalpies, one measured voltage and the measured band gap of Fe₂O₃."]}, "caution": "Some of these results are doubtful; see the notes after them.", "structure": {"cell": {"a": 6.283, "b": 3.543, "c": 6.211, "beta": 110.34}, "sites": [["Fe", "2a", 0, 0, 0], ["Cl", "4i", 0.2529, 0, 0.7629]], "relaxed_in": "r²SCAN+U+rVV10 (U = 2.5 eV on Fe)", "starting_structure": "a calculated one from the Materials Project", "before_relaxation": {"space_group": "R-3m", "cell": {"a": 3.526, "c": 18.275}, "sites": [["Fe", "3a", 0, 0, 0], ["Cl", "6c", 0, 0, 0.2579]]}}, "values": {"volume_Å3_per_atom": 21.61, "density_g_per_cm3": 3.25, "formation_energy_eV_per_atom": -1.218, "band_gap_eV": 2.59, "least_direct_gap_eV": 2.64, "magnetic_order": "antiferromagnetic", "net_spin_moment_μB_per_formula_unit": 0.0, "largest_atomic_spin_moment_μB": 3.62}, "notes_on_the_results": {"notes": ["Relaxed FeCl₂: space group C2/m, 3 atoms in the primitive cell, 21.61 Å³ per atom, 3.25 g/cm³", "The crystal began in space group R-3m with 3 atoms in the primitive cell, and lost some of that symmetry.", "Neighbours: Fe has 6 Cl (4 at 2.48 and 2 at 2.51 Å) [FeCl₆ octahedron]. Cl has 3 Fe (2 at 2.48 and 1 at 2.51 Å). The shortest Fe–Fe distance is 3.54 Å.", "The strongest bonds, judged by their lengths, form layers, and the shortest contact between those is Cl–Cl at 3.68 Å.", "Formation energy: −1.218 eV per atom, from Fe's fitted energy and Cl₂'s fitted energy.", "Magnetism: antiferromagnetic, with no net moment. Spins are parallel out to 3.61 Å, and opposed in half of the Fe–Fe pairs at 6.17 Å and in all at 6.21 Å. The spins form alternating (001) layers, 5.8 Å apart. The moments within atomic spheres, whose radii are about 0.4 of each atom's shortest bond and so grow with it, are Fe ±3.62, Cl ±0.09 μB.", "This is the lowest state found from ten collinear starts. On the structure relaxed from parallel spins, rougher runs with fewer k-points give the states these energies in meV per Fe, by the share of Fe–Fe pairs that are opposed: this order (none at 3.54 Å, half at 6.17 Å and all at 6.21 Å), −0.7; half at 3.54 Å, half at 6.17 Å and none at 6.21 Å, −0.1; parallel, 0; all at 3.54 Å, half at 6.17 Å and none at 6.21 Å, +1.7. With each relaxed and with the full k-points, this state lies 0.7 meV per Fe below parallel spins. The list leaves out further states, from +1.9 up.", "Occupations of the d shells' natural orbitals, out of 1 for each spin, with U = 2.5 eV on Fe: Fe, majority 1.00 × 5 and minority 0.99, 0.13, 0.10, 0.03 × 2.", "These electrons may settle in several states, and this is the lowest that a search found in this cell. Their orbitals have less symmetry than the starting structure, and the atoms were free to follow. A run that starts from free atoms' orbitals, with high parallel spins, ends instead in a metal. That lies 207 meV per atom above the lowest state that a search of the orbitals finds, with both on a starting guess that a learned potential had relaxed and DFT hadn't.", "Band gap (r²SCAN+U+rVV10): 2.59 eV, indirect. The least direct gap is 2.64 eV. That is in the zone of the magnetic cell, which is twice as large as the crystal's primitive cell and folds its bands."]}, "run_times": {"this_calculation": ["r²SCAN+U+rVV10 single point, 32 runs: from 4 s (3 atoms, 98 k-points, light settings) to 86 s (3 atoms, 192 k-points, spin-polarised) on 4 vCPUs (Intel Xeon), summing to 9.0 min.", "r²SCAN+U+rVV10 single point (12 atoms, 48 k-points, spin-polarised, light settings): 8 s on 16 vCPUs (Intel Xeon).", "r²SCAN+U+rVV10 search for the lowest filling of the orbitals, 3 runs (spin-polarised, light settings): from 9 s (6 atoms, 16 k-points) to 40 s (3 atoms, 49 k-points) on 4 vCPUs (Intel Xeon), summing to 76 s.", "r²SCAN+U+rVV10 relaxation, 3 runs (3 atoms, spin-polarised): from 22 s (160 k-points, 2 steps) to 10 min (192 k-points, 29 steps) on 4 vCPUs (Intel Xeon), summing to 12 min.", "r²SCAN+U+rVV10 relaxation, 3 runs (spin-polarised): from 15 s (3 atoms, 648 k-points, 2 steps) to 2.5 min (6 atoms, 324 k-points, 10 steps) on 16 vCPUs (Intel Xeon), summing to 3.4 min.", "r²SCAN+U+rVV10 single point with band energies, 2 runs (6 atoms, 324 k-points, spin-polarised): 10 s (bands at 142 k-points) and 27 s (bands at 28 k-points) on 16 vCPUs (Intel Xeon).", "Together these used 2.6 vCPU-hours."]}}